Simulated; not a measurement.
{"formula": "La3Pt7B2", "space_group": "R-3m", "property": "relaxed structure and formation energy", "method": {"name": "r²SCAN", "program": "our DFT code", "known_error": "On alloys and other crystals with few anions or none in our tests, it missed measured formation enthalpies by 0.05 eV per atom and volumes by 1.5% on average. Its competing phases and elements may have used any of our builds. Put on one zero, their energies agreed within 0.13 meV per atom in nine of ten, but about one magnetic run in fifty ended in another state."}, "notes": ["A learned potential took the relaxation's first steps, and DFT finished it. No distortion of lower symmetry was looked for, except any that an order of spins or orbitals brings, so the crystal may be unstable against one.", "The values with spin–orbit coupling rest on a further run, with no atom moved. All the others leave it out. In our tests on six compounds, our DFT code and VASP differed by 0.01 eV per atom on average in the coupling's effect on the formation energy.", "The hull is built from a list of measured and predicted phases of these elements, in the same method. Most of those were relaxed by a learned potential and then loosely by DFT, which in a few left the potential's cell as it was.", "In our tests the cohesive energies of 22 transition metals missed by 0.4 eV per atom on average, and a compound carries its elements' errors in proportion.", "The states at the Fermi level are averaged over about 0.1 eV.", "A label such as La1 counts that element's sites, in the structure's order.", "The formation energy is relative to double hcp La, fcc Pt and α-rhombohedral B.", "Our list of phases has no other structure of this formula, so none was compared."], "structure": {"cell": {"a": 5.575, "c": 23.289}, "sites": [["La", "3a", 0, 0, 0], ["La", "6c", 0, 0, 0.1451], ["Pt", "3b", 0, 0, 0.5], ["Pt", "18h", 0.1661, 0.8339, 0.3992], ["B", "6c", 0, 0, 0.3306]], "relaxed_in": "r²SCAN", "before_relaxation": {"source": "a calculated one from the Alexandria database", "space_group": "R-3m", "cell": {"a": 5.602, "c": 23.45}, "sites": [["La", "3a", 0, 0, 0], ["La", "6c", 0, 0, 0.1453], ["Pt", "3b", 0, 0, 0.5], ["Pt", "18h", 0.1662, 0.8338, 0.3992], ["B", "6c", 0, 0, 0.3309]]}}, "values": {"formation_energy_eV_per_atom": -0.967, "energy_above_hull_meV_per_atom": 70, "cohesive_energy_eV_per_atom": 6.29, "band_gap_eV": 0.0, "states_at_fermi_level_per_eV_per_atom": 0.37, "unenhanced_sommerfeld_coefficient_mJ_per_K2_per_mol_of_atoms": 0.88, "density_g_per_cm3": 14.33, "volume_Å3_per_atom": 17.41, "magnetic_order": "none", "formation_energy_with_spin_orbit_eV_per_atom": -0.945, "band_gap_with_spin_orbit_eV": 0.0, "states_at_fermi_level_with_spin_orbit_per_eV_per_atom": 0.4, "dimensions_of_bonding": 3, "is_polar": false, "nearest_neighbours_Å": {"Pt–B": 2.18, "Pt–Pt": 2.78, "La–Pt": 3.18}, "neighbours": {"La1": "12 Pt at 3.18 Å, 6 B at 3.22 Å and 2 La at 3.38 Å", "La2": "12 Pt (3 at 3.26, 3 at 3.28 and 6 at 3.34 Å) and 4 La (3 at 3.37 and 1 at 3.38 Å)", "Pt1": "6 Pt at 2.84 Å and 6 La at 3.26 Å [icosahedron]", "Pt2": "2 B at 2.18 and 2.26 Å (93° apart), 6 Pt at 2.78 to 3.07 Å and 5 La (2 at 3.18, 1 at 3.28 and 2 at 3.34 Å)", "B": "6 Pt (3 at 2.18 and 3 at 2.26 Å) and 3 La at 3.22 Å [BPt₆La₃ tricapped trigonal prism]"}, "lowest_mixture_of_other_formulas": [{"formula": "LaPt2B", "space_group": "P6_222", "share_of_atoms": 0.429, "formation_energy_eV_per_atom": -1.006, "structure_is_from": "the Materials Project"}, {"formula": "LaPt3B", "space_group": "P4mm", "share_of_atoms": 0.298, "formation_energy_eV_per_atom": -0.98, "structure_is_by_analogy": true}, {"formula": "La7Pt16", "space_group": "I-42m", "share_of_atoms": 0.274, "formation_energy_eV_per_atom": -1.148, "structure_is_by_analogy": true}], "energy_above_that_mixture_meV_per_atom": 70}, "notes_on_the_results": {"notes": ["No lower state came from starting with parallel spins."]}, "run_times": {"relaxation_and_ground_state": ["The learned potential PET-MAD, first guess at the structure, which DFT may not use (12 atoms): 10 s on 4 vCPUs (AMD EPYC).", "Our DFT code, r²SCAN single point, 5 runs (12 atoms): from 9 s (49 k-points, spin-polarised) to 17 s (196 k-points, spin-polarised, light settings) on 4 vCPUs, summing to 66 s.", "Our DFT code, r²SCAN relaxation, 2 runs (12 atoms): 12 s (196 k-points, 5 steps) and 13 s (500 k-points, 4 steps) on 16 vCPUs.", "Our DFT code, r²SCAN single point with band energies (12 atoms, 196 k-points, bands at 150 k-points): 13 s on 16 vCPUs (Intel Xeon).", "Our DFT code, r²SCAN single point with density of states (12 atoms, 108 k-points, 864-point k-mesh for the density of states): 6 s on 16 vCPUs (AMD EPYC).", "Our DFT code, r²SCAN+SOC single point with density of states (12 atoms, 108 k-points, 864-point k-mesh for the density of states): 44 s on 16 vCPUs (Intel Xeon).", "Together these used 29 vCPU-minutes."]}}